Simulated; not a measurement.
{"material": "amorphous Si₆₉N₃₁ at 2.514 g/cm³", "family": "covalent amorphous films", "design": {"base": "Si", "second": "N", "second_percent": 31, "third": null, "third_percent": 0, "fourth": null, "fourth_percent": 0, "packing": 96}, "nominal_atomic_percent": {"N": 31.0, "Si": 69.0}, "method": "One cell of this glass, which learned potentials quenched from the melt and DFT then relaxed. One cell's values scatter about the glass's. Springs hindered gas molecules from forming while it was hot, and where there is Si they also hinder any O from bonding to C or H. The density is an input. So fast a quench leaves far more dangling bonds than a real film has, and the composition may really crystallise or unmix. VASP then calculated the cells in r²SCAN+rVV10 at one k-point, without spin. A cell counts as relaxed if no force is over 0.15 eV/Å. A learned potential proposes how the ions follow a strain or a field, and directions in which it slides are pinned. That can leave one cell's modulus a fifth too high. The moduli are Voigt's averages, an upper bound. Neighbours are counted within 0.4 Å of the sum of their covalent radii but not across four-membered rings, and their means are over the atoms other than hydrogen. The mean bond length averages each kind of bond's median, and leaves out bonds to hydrogen. The formation energy is from the elements' crystals and molecules, whose runs had their own cutoff and k-meshes, with no correction. The electrons' responses are plain r²SCAN's. The spectrum is of independent electrons on a finer mesh, with the empty bands raised by HSE06's shift. The index is at 633 nm, from ε∞ in a finite field, with that spectrum's dispersion. A defect's absorption can pull a cell's index below √ε∞.", "check_against_measurements": {"summary": "Against measurements on deposited films, at their measured densities, this method's mean error, and its root-mean-square error in a change, were: Young's modulus 15% high and 31% (9 cases, and 4 with no value); index 31% high and 76% (10 cases, and 7 with no value); dielectric constant κ 4% low and 23% (13 cases, and 1 with no value). Over amorphous materials of all sorts, they were 1% high and 2% for 50 bond lengths, and 1% high and 13% for 53 coordination numbers. The index did no better than predicting no change. No formation energy or thermal conductivity was compared.", "properties": {"Young's modulus": {"bar": "missed, with an error in a change of 31%, against a bar of 22% and 143% for predicting no change", "least_change_taken_as_resolved": "37%"}, "dielectric constant κ": {"bar": "missed, with an error in a change of 23%, against a bar of 15% and 40% for predicting no change", "least_change_taken_as_resolved": "27%"}, "mean bond length": {"bar": "missed, with an error in a change of 2.7% among films, against a bar of 2% and 22% for predicting no change", "least_change_taken_as_resolved": "4%"}, "mean coordination number": {"bar": "missed, with an error in a change of 13% (15% among films), against a bar of 10% and 69% for predicting no change", "least_change_taken_as_resolved": "17%"}}, "failed": {"refractive index": "an error in a change of 76%, against a bar of 3.5% and 18% for predicting no change"}}, "atoms_in_the_cell": {"N": 32, "Si": 71}, "density_g_per_cm3": 2.514, "youngs_modulus_gpa": 153.541, "mean_coordination": 3.65, "mean_bond_length_angstrom": 2.043, "formation_energy_ev_per_atom": -0.414, "pressure_gpa": 0.197, "bulk_modulus_gpa": 103.303, "shear_modulus_gpa": 61.304, "hse06_gap_between_levels_at_gamma_ev": 0.714, "failures": ["It gave no response to a field. Its ε∞ was very uneven or far too large, as a level in the gap can make it, and is left out."], "structure_from_the_learned_potential": {"cubic_cell_side_angstrom": 11.728, "positions_angstrom": {"N": [[3.781, 0.032, 6.756], [5.494, 7.784, 9.157], [8.23, 9.504, 4.656], [0.645, 9.92, 1.347], [3.066, 10.272, 4.585], [3.257, 3.995, 0.868], [4.168, 0.26, 11.238], [0.592, 4.595, 0.551], [3.17, 7.535, 5.0], [10.223, 10.03, 3.374], [6.41, 6.674, 0.019], [0.927, 5.963, 4.726], [0.429, 6.899, 2.092], [5.422, 1.867, 5.448], [2.505, 6.715, 0.27], [2.82, 8.527, 2.373], [4.996, 4.963, 9.716], [5.933, 9.563, 11.278], [2.921, 1.351, 4.417], [10.182, 7.333, 4.333], [3.086, 11.223, 2.01], [5.807, 10.788, 5.035], [0.824, 11.547, 3.525], [6.073, 7.836, 4.99], [0.75, 8.766, 4.052], [4.479, 9.071, 6.735], [4.507, 10.357, 9.062], [6.987, 9.517, 7.313], [3.142, 9.399, 11.45], [4.603, 6.263, 7.049], [2.925, 5.826, 2.895], [2.935, 6.94, 9.317]], "Si": [[11.152, 9.801, 0.098], [2.402, 2.493, 1.338], [7.601, 7.051, 1.379], [3.272, 11.385, 8.346], [3.923, 0.727, 1.158], [6.191, 5.046, 11.055], [8.13, 4.202, 10.002], [5.944, 1.308, 2.178], [11.567, 0.681, 9.17], [9.311, 5.139, 6.885], [7.788, 0.061, 1.597], [2.525, 11.593, 3.637], [0.079, 7.172, 3.782], [5.444, 9.216, 8.146], [6.891, 6.76, 3.801], [0.332, 2.894, 0.336], [1.981, 2.714, 3.715], [8.656, 3.493, 0.37], [8.672, 10.79, 3.511], [10.234, 1.93, 7.643], [1.754, 5.61, 9.478], [3.716, 4.385, 2.508], [8.127, 0.066, 9.66], [11.411, 6.568, 10.08], [9.023, 6.06, 4.711], [2.663, 5.951, 4.6], [10.169, 0.087, 10.917], [10.413, 0.391, 5.982], [5.994, 4.574, 3.262], [9.345, 6.011, 9.086], [11.273, 3.805, 6.737], [8.495, 9.901, 8.183], [7.202, 2.366, 8.839], [2.493, 8.775, 4.063], [4.264, 10.471, 5.763], [6.784, 9.395, 5.534], [2.429, 9.796, 1.268], [9.31, 5.397, 1.459], [0.355, 4.312, 4.577], [8.988, 8.8, 0.323], [4.604, 7.582, 5.918], [0.136, 10.07, 3.014], [7.407, 10.49, 11.503], [8.601, 8.157, 9.826], [2.461, 7.933, 10.716], [9.809, 2.046, 3.145], [4.507, 6.421, 8.796], [0.803, 10.416, 8.313], [1.293, 2.239, 10.011], [1.319, 3.777, 8.234], [4.461, 10.323, 10.79], [9.892, 8.985, 4.773], [2.193, 5.02, 11.658], [6.248, 0.68, 4.505], [4.899, 3.214, 9.176], [6.034, 3.505, 5.378], [9.997, 4.341, 3.437], [3.803, 1.528, 5.911], [4.167, 4.847, 6.094], [11.377, 6.043, 0.759], [10.022, 1.738, 0.836], [0.412, 8.762, 9.98], [6.427, 8.012, 10.597], [6.505, 3.479, 1.246], [8.014, 3.112, 6.722], [10.562, 9.975, 6.842], [11.721, 1.187, 4.18], [3.345, 3.202, 7.387], [3.523, 1.382, 10.007], [2.181, 7.009, 1.899], [8.502, 1.156, 4.834]]}}, "structure_relaxed_by_dft": {"cubic_cell_side_angstrom": 11.728, "positions_angstrom": {"N": [[3.772, 0.049, 6.751], [5.47, 7.787, 9.172], [8.217, 9.388, 4.65], [0.621, 9.927, 1.356], [3.05, 10.308, 4.586], [3.314, 4.024, 0.888], [4.118, 0.267, 11.226], [0.648, 4.615, 0.577], [3.156, 7.547, 5.018], [10.203, 9.902, 3.348], [6.383, 6.684, 0.039], [0.992, 5.878, 4.681], [0.491, 6.891, 2.098], [5.437, 1.846, 5.443], [2.551, 6.745, 0.261], [2.821, 8.578, 2.383], [4.992, 4.967, 9.731], [5.895, 9.572, 11.263], [2.855, 1.392, 4.444], [10.231, 7.27, 4.361], [3.023, 11.276, 2.013], [5.807, 10.768, 5.049], [0.767, 11.528, 3.583], [6.052, 7.812, 4.996], [0.761, 8.737, 4.072], [4.458, 9.079, 6.739], [4.447, 10.351, 9.055], [6.968, 9.495, 7.321], [3.098, 9.425, 11.448], [4.619, 6.271, 7.061], [3.056, 5.904, 2.882], [2.916, 6.948, 9.311]], "Si": [[11.117, 9.812, 0.111], [2.456, 2.508, 1.327], [7.582, 7.067, 1.39], [3.23, 11.395, 8.332], [3.927, 0.742, 1.16], [6.192, 5.052, 11.076], [8.151, 4.25, 10.05], [5.961, 1.271, 2.171], [11.42, 0.752, 9.138], [9.355, 5.211, 6.927], [7.755, 11.704, 1.576], [2.474, 11.633, 3.646], [0.121, 7.124, 3.793], [5.416, 9.214, 8.155], [6.91, 6.773, 3.805], [0.424, 2.917, 0.295], [2.255, 2.87, 3.64], [8.717, 3.516, 0.38], [8.613, 10.607, 3.398], [10.128, 2.004, 7.505], [1.746, 5.617, 9.492], [3.798, 4.42, 2.533], [8.087, 0.077, 9.64], [11.423, 6.609, 10.137], [9.023, 6.042, 4.737], [2.726, 5.946, 4.582], [10.126, 0.099, 10.94], [10.208, 0.288, 6.037], [6.09, 4.541, 3.27], [9.382, 6.042, 9.118], [11.302, 3.83, 6.659], [8.471, 9.878, 8.199], [7.12, 2.398, 8.981], [2.497, 8.795, 4.076], [4.253, 10.475, 5.763], [6.774, 9.361, 5.538], [2.404, 9.835, 1.275], [9.32, 5.429, 1.485], [0.399, 4.218, 4.479], [8.953, 8.813, 0.292], [4.59, 7.588, 5.928], [0.115, 10.027, 3.031], [7.373, 10.503, 11.437], [8.578, 8.154, 9.832], [2.444, 7.947, 10.711], [9.852, 2.043, 3.103], [4.494, 6.423, 8.802], [0.714, 10.46, 8.296], [1.23, 2.281, 9.924], [1.337, 3.833, 8.159], [4.417, 10.334, 10.786], [9.889, 8.916, 4.78], [2.254, 5.042, 11.666], [6.236, 0.645, 4.477], [4.855, 3.22, 9.213], [6.165, 3.442, 5.387], [9.973, 4.331, 3.453], [3.805, 1.552, 5.919], [4.302, 4.852, 6.074], [11.413, 6.04, 0.795], [10.156, 1.787, 0.81], [0.387, 8.809, 9.998], [6.402, 8.019, 10.611], [6.554, 3.455, 1.231], [8.015, 3.237, 6.988], [10.508, 9.882, 6.856], [11.564, 1.048, 4.33], [3.377, 3.256, 7.359], [3.458, 1.395, 10.003], [2.249, 7.04, 1.895], [8.542, 0.852, 4.59]]}}, "run_times": ["melt and quenches on learned NEPs in LAMMPS, and an anneal on PET-MAD-S 1.6, 6 runs (97 to 103 atoms): 3,628 to 4,454 s each on 4 vCPUs (AMD EPYC).", "r²SCAN+rVV10 relaxation in VASP, 6 runs (97 to 103 atoms): 429 to 1,290 s each on 16 vCPUs (AMD EPYC).", "r²SCAN response to a field in VASP, with no result, 2 runs: 36 to 72 s each on 16 vCPUs (AMD EPYC, Intel Xeon).", "r²SCAN+rVV10 elastic constants in VASP, 6 runs (97 to 103 atoms): 865 to 1,314 s each on 16 vCPUs (AMD EPYC).", "HSE06 levels in VASP, 4 runs (97 to 103 atoms): 86 to 1,050 s each on 16 vCPUs (AMD EPYC, Intel Xeon).", "r²SCAN optical spectrum in VASP, 4 runs (97 to 103 atoms): 401 to 845 s each on 16 vCPUs (AMD EPYC).", "r²SCAN response to a field in VASP, 2 runs (97 to 103 atoms): 1,418 to 1,563 s each on 16 vCPUs (AMD EPYC).", "r²SCAN+rVV10 force constants in VASP, 2 runs (97 to 103 atoms): 609 to 947 s each on 16 vCPUs (AMD EPYC).", "r²SCAN response to a field in VASP (again, by damped steps, as the Born charges had missed their sum rule) (97 atoms): 9,740 s on 16 vCPUs (AMD EPYC)."]}